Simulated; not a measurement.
{"series": "elimination from an adsorbed fragment, as the face changes (reaction: Si₂H₅* → SiH* + SiH₄(g); crystal: Si; cover of the other sites: H)", "what_changes": "the face", "about": "These values are gathered from the members' own records, and the series may have further members that aren't given here. A pair of members is compared in the methods that have both. The methods disagree on it if two put it in opposite orders, each by more than any stated margin, and it's otherwise too close to tell if one is within that margin. Signs are counted likewise. A percentage is null where the mean size is within the margin. Agreement between methods doesn't show that they're right.", "quantities": [{"quantity": "the largest rise on the whole way from the reactants to the products, any desorption included, in eV", "methods_and_checks": ["Plane-wave PAW DFT on slabs in the DFT code, with no zero-point terms. A learned potential proposed the structures, r²SCAN+rVV10 converged them, and any other method is a single point on those. This sort of step hasn't been checked against measurements. Where 17 of our saddles' energies from the gas were set against experiments, mostly for small molecules on silicon and metals, r²SCAN+rVV10 was off by 0.38 eV on average (70% of their mean size), and too low in 16. On the same structures the error was 0.30 eV (55%) in rev-vdW-DF2, 0.28 eV (51%) in RPBE. RPBE has no dispersion term, so can put a state that dispersion binds, as it does a large adsorbed molecule, far too high. The methods' agreement is therefore also counted without it. A value “on a cluster” is a hybrid's on the slab, corrected to the named method on a cluster that is cut from it, and so isn't independent of that hybrid's."], "members": [{"member": "(001)-2×1, at the two atoms of one dimer (Si–Si₂H₅ and Si–H)", "r²SCAN+rVV10": 2.06, "CCSD(T) on a cluster": 2.09, "HSE06-D3(BJ)": 2.08, "rev-vdW-DF2": 1.88, "RPBE": 1.98, "ωB97M-V": 2.01}, {"member": "(110), at two bonded surface atoms (Si–Si₂H₅ and Si–H)", "note": "No saddle was found.", "r²SCAN+rVV10": 2.15, "CCSD(T) on a cluster": 2.28, "HSE06-D3(BJ)": 2.21, "rev-vdW-DF2": 1.92, "RPBE": 1.69, "ωB97M-V": 2.22}], "agreement": {"margin": 0.03, "all methods but CCSD(T) on a cluster and RPBE": {"on_each_member's_sign": {"agree": 2, "disagree": 0}, "on_each_pair's_order": {"agree": 1, "disagree": 0}}, "all methods": {"on_each_member's_sign": {"agree": 2, "disagree": 0}, "on_each_pair's_order": {"agree": 0, "disagree": 1}}, "HSE06-D3(BJ) against r²SCAN+rVV10": {"on_each_member's_sign": {"agree": 2, "disagree": 0}, "on_each_pair's_order": {"agree": 1, "disagree": 0}, "mean_difference": 0.04, "mean_absolute_difference_as_percent_of_the_mean_size": 1.9, "mean_absolute_difference_in_changes_between_members_as_percent_of_their_mean_size": 44.4}, "rev-vdW-DF2 against r²SCAN+rVV10": {"on_each_member's_sign": {"agree": 2, "disagree": 0}, "on_each_pair's_order": {"agree": 1, "disagree": 0}, "mean_difference": -0.205, "mean_absolute_difference_as_percent_of_the_mean_size": 9.7, "mean_absolute_difference_in_changes_between_members_as_percent_of_their_mean_size": 55.6}, "ωB97M-V against r²SCAN+rVV10": {"on_each_member's_sign": {"agree": 2, "disagree": 0}, "on_each_pair's_order": {"agree": 1, "disagree": 0}, "mean_difference": 0.01, "mean_absolute_difference_as_percent_of_the_mean_size": 2.9, "mean_absolute_difference_in_changes_between_members_as_percent_of_their_mean_size": 133.3}, "CCSD(T) on a cluster against r²SCAN+rVV10": {"on_each_member's_sign": {"agree": 2, "disagree": 0}, "on_each_pair's_order": {"agree": 1, "disagree": 0}, "mean_difference": 0.08, "mean_absolute_difference_as_percent_of_the_mean_size": 3.8, "mean_absolute_difference_in_changes_between_members_as_percent_of_their_mean_size": 111.1}, "RPBE against r²SCAN+rVV10": {"on_each_member's_sign": {"agree": 2, "disagree": 0}, "on_each_pair's_order": {"agree": 0, "disagree": 1}, "mean_difference": -0.27, "mean_absolute_difference_as_percent_of_the_mean_size": 12.8, "mean_absolute_difference_in_changes_between_members_as_percent_of_their_mean_size": 422.2}}}, {"quantity": "the reaction energy, in eV", "methods_and_checks": ["Plane-wave PAW DFT on slabs in the DFT code, with no zero-point terms. A learned potential proposed the structures, r²SCAN+rVV10 converged them, and any other method is a single point on those. This sort of step hasn't been checked against measurements. Where 17 of our saddles' energies from the gas were set against experiments, mostly for small molecules on silicon and metals, r²SCAN+rVV10 was off by 0.38 eV on average (70% of their mean size), and too low in 16. On the same structures the error was 0.30 eV (55%) in rev-vdW-DF2, 0.28 eV (51%) in RPBE. RPBE has no dispersion term, so can put a state that dispersion binds, as it does a large adsorbed molecule, far too high. The methods' agreement is therefore also counted without it. A value “on a cluster” is a hybrid's on the slab, corrected to the named method on a cluster that is cut from it, and so isn't independent of that hybrid's."], "members": [{"member": "(001)-2×1, at the two atoms of one dimer (Si–Si₂H₅ and Si–H)", "r²SCAN+rVV10": 2.06, "CCSD(T) on a cluster": 2.09, "HSE06-D3(BJ)": 2.08, "rev-vdW-DF2": 1.88, "RPBE": 1.77, "ωB97M-V": 2.01}, {"member": "(110), at two bonded surface atoms (Si–Si₂H₅ and Si–H)", "r²SCAN+rVV10": 2.15, "CCSD(T) on a cluster": 2.28, "HSE06-D3(BJ)": 2.21, "rev-vdW-DF2": 1.92, "RPBE": 1.69, "ωB97M-V": 2.22}], "agreement": {"margin": 0.03, "all methods but CCSD(T) on a cluster and RPBE": {"on_each_member's_sign": {"agree": 2, "disagree": 0}, "on_each_pair's_order": {"agree": 1, "disagree": 0}}, "all methods": {"on_each_member's_sign": {"agree": 2, "disagree": 0}, "on_each_pair's_order": {"agree": 0, "disagree": 1}}, "HSE06-D3(BJ) against r²SCAN+rVV10": {"on_each_member's_sign": {"agree": 2, "disagree": 0}, "on_each_pair's_order": {"agree": 1, "disagree": 0}, "mean_difference": 0.04, "mean_absolute_difference_as_percent_of_the_mean_size": 1.9, "mean_absolute_difference_in_changes_between_members_as_percent_of_their_mean_size": 44.4}, "rev-vdW-DF2 against r²SCAN+rVV10": {"on_each_member's_sign": {"agree": 2, "disagree": 0}, "on_each_pair's_order": {"agree": 1, "disagree": 0}, "mean_difference": -0.205, "mean_absolute_difference_as_percent_of_the_mean_size": 9.7, "mean_absolute_difference_in_changes_between_members_as_percent_of_their_mean_size": 55.6}, "ωB97M-V against r²SCAN+rVV10": {"on_each_member's_sign": {"agree": 2, "disagree": 0}, "on_each_pair's_order": {"agree": 1, "disagree": 0}, "mean_difference": 0.01, "mean_absolute_difference_as_percent_of_the_mean_size": 2.9, "mean_absolute_difference_in_changes_between_members_as_percent_of_their_mean_size": 133.3}, "CCSD(T) on a cluster against r²SCAN+rVV10": {"on_each_member's_sign": {"agree": 2, "disagree": 0}, "on_each_pair's_order": {"agree": 1, "disagree": 0}, "mean_difference": 0.08, "mean_absolute_difference_as_percent_of_the_mean_size": 3.8, "mean_absolute_difference_in_changes_between_members_as_percent_of_their_mean_size": 111.1}, "RPBE against r²SCAN+rVV10": {"on_each_member's_sign": {"agree": 2, "disagree": 0}, "on_each_pair's_order": {"agree": 0, "disagree": 1}, "mean_difference": -0.375, "mean_absolute_difference_as_percent_of_the_mean_size": 17.8, "mean_absolute_difference_in_changes_between_members_as_percent_of_their_mean_size": 188.9}}}]}